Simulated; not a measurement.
{"formula": "K3OI", "space_group": "Pm-3m", "property": "point defect", "of": {"defect": "I vacancy"}, "method": {"name": "DD-RSH-CAM supercell at one k-point, with the atoms held where r²SCAN+rVV10 left them after a search in PBEsol, and corrected for its size", "program": "VASP 6.6.1, with our DFT code for the band gap and the permittivities, and pydefect 0.10.1 for the correction", "known_error": "Seven anion vacancies' levels were 0.2 eV from measured ones on average."}, "notes": ["Charges from +1 to −1 were calculated, in a supercell of 50 atoms whose images lie 11.7 Å apart. There, at one mean-value k-point, away from Γ, VASP relaxed six defect structures with PBEsol, and then, with r²SCAN+rVV10, the best at each charge that the defect held. A relaxation stops, often at its first step in the second functional, once it is predicted to gain under 4 meV more in the first or 8 meV in the second, and that gain is counted. One that runs out of steps may have up to 50 meV left. The size correction (after Kumagai and Oba) uses a static permittivity of 7.8.", "VASP then ran DD-RSH-CAM on three of the defect's structures and on the perfect cell, with the atoms held. Those are the states that were stable in r²SCAN or might become so, and the hybrid hasn't tested any other charge. The valence-band top is the perfect cell's highest level, moved by r²SCAN's step from its k-point to the true top, and the gap of 4.2 eV is DD-RSH-CAM's by our DFT code. These values leave out spin–orbit coupling, which hardly changes the ground state's gap. DD-RSH-CAM's share of exact exchange falls from 100% at short range to 34% at long range, which is the inverse of the crystal's electronic permittivity, and is half way between at 0.4 Å.", "In our tests on nine oxides of Zn, Cd or main-group metals, DD-RSH-CAM's gap was always wider than the measured one, by 0.7 eV on average. So this gap may be too wide, and levels may lie nearer one edge or both than is given.", "The remaining notes are on the crystal's structure and ground state.", "The gap in r²SCAN+rVV10 is typically 20 to 30% too narrow, by our tests."], "caution": "The crystal's structure or ground state is in some doubt; see the notes after the results.", "values": {"host_band_gap_eV": 4.24, "stable_charges": [1, 0, -1], "transition_levels": [{"charges": "+1/0", "above_valence_band_eV": 2.35, "below_conduction_band_eV": 1.88}, {"charges": "0/-1", "above_valence_band_eV": 3.44, "below_conduction_band_eV": 0.8}]}, "structure": {"cell": {"a": 5.25}, "sites": [["K", "3c", 0, 0.5, 0.5], ["O", "1b", 0.5, 0.5, 0.5], ["I", "1a", 0, 0, 0]], "relaxed_in": "r²SCAN+rVV10", "starting_structure": "a measured one from the Crystallography Open Database"}, "ground_state": {"method": "r²SCAN+rVV10", "program": "our DFT code", "energy_above_hull_meV_per_atom": 0, "magnetic_order": "none"}, "notes_on_the_results": {"notes": ["As the Fermi level rises through the gap, the defect's charge goes from +1 to 0, then −1. (+1/0) lies 2.35 eV above the valence-band top and 1.88 eV below the conduction-band bottom. (0/−1) lies 3.44 eV above the valence-band top and 0.80 eV below the conduction-band bottom.", "Counting from the valence-band top, the study from r²SCAN+rVV10's energies, in HSE06's gap of 2.4 eV, has (+1/0) at 1.05 eV; (0/−1) at 2.12 eV. That puts (+1/0) 1.32 eV and (0/−1) 0.26 eV below HSE06's conduction-band bottom.", "At a charge of +1, its 12 nearest K (at first 3.71 Å away) move about 0.15 Å outwards. At a charge of 0, with one unpaired electron, its 12 nearest K (at first 3.71 Å away) move by under 0.05 Å on average. At a charge of −1, its 12 nearest K (at first 3.71 Å away) move about 0.05 Å inwards.", "The remaining notes are on the crystal's structure and ground state.", "Learned potentials relaxed some other structures of this formula and put them higher, and DFT didn't calculate them, so one may still be lower."]}, "run_times": {"this_property": ["Our DFT code, r²SCAN DFPT permittivity and Born charges with their ground state (5 atoms, 5×5×5 k-mesh, further k-points of its own for the field's response): 18 s on 4 vCPUs (AMD EPYC).", "Our DFT code, RPA@r²SCAN dielectric matrix at one q-point with its ground state (5 atoms, 4 k-points, 1,299 empty bands, 150 eV screening cutoff): 8 s on 16 vCPUs (AMD EPYC).", "Our DFT code, DD-RSH-CAM single point (5 atoms, 54 k-points): 15 s on 16 vCPUs (AMD EPYC).", "Our DFT code, r²SCAN single point, 2 runs (5 atoms): 5 s (54 k-points) and 5 s (256 k-points) on 4 vCPUs (AMD EPYC).", "Our DFT code, r²SCAN single point with band energies, 2 runs (5 atoms, 54 k-points): 5 s (bands at 2 k-points) and 7 s (bands at 36 k-points) on 4 vCPUs (AMD EPYC).", "Our DFT code, HSE06 single point (5 atoms, 54 k-points): 9 s on 16 vCPUs (AMD EPYC).", "Our DFT code, r²SCAN single point with band energies (5 atoms, 128 k-points, bands at 4 k-points): 6 s on 4 vCPUs (AMD EPYC).", "Our DFT code, r²SCAN DFPT Γ-point phonons, permittivity and Born charges with their ground state (5 atoms, 5×5×5 k-mesh, further k-points of its own for the field's response): 32 s on 4 vCPUs (AMD EPYC).", "pydefect, finite-size charge corrections, 7 runs: 2 to 3 s each on 4 vCPUs, summing to 18 s.", "Its runs, timed or not, include those on the perfect crystal, and the semilocal search for the defect's structures."]}}